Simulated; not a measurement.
{"formula": "Ba2Pt6SnAs", "space_group": "C2/m", "property": "relaxed structure and formation energy", "method": {"name": "r²SCAN", "program": "our DFT code", "known_error": "On alloys and other crystals with few anions or none in our tests, it missed measured formation enthalpies by 0.05 eV per atom and volumes by 1.5% on average. Its competing phases and elements may have used any of our builds. Put on one zero, their energies agreed within 0.13 meV per atom in nine of ten, but about one magnetic run in fifty ended in another state."}, "notes": ["A learned potential took the relaxation's first steps, and DFT finished it. No distortion of lower symmetry was looked for, except any that an order of spins or orbitals brings, so the crystal may be unstable against one.", "The values with spin–orbit coupling rest on a further run, with no atom moved. All the others leave it out. In our tests on six compounds, our DFT code and VASP differed by 0.01 eV per atom on average in the coupling's effect on the formation energy.", "The hull is built from a list of measured and predicted phases of these elements, in the same method. Most of those were relaxed by a learned potential and then loosely by DFT, which in a few left the potential's cell as it was.", "In our tests the cohesive energies of 22 transition metals missed by 0.4 eV per atom on average, and a compound carries its elements' errors in proportion.", "The states at the Fermi level are averaged over about 0.1 eV.", "A label such as Pt1 counts that element's sites, in the structure's order.", "Our list of phases has no other structure of this formula, so none was compared.", "r²SCAN puts grey tin, the reference for Sn, about 0.1 eV per atom too far below white tin, the metal (against the real difference in Mehl et al., arXiv:2010.07168). So a metal's formation energy can be about 0.1 eV too high for each Sn atom, as our fit to measured intermetallics also finds, with a wide scatter. That changes its energy above the hull only where elemental Sn is a competing phase."], "values": {"formation_energy_eV_per_atom": -0.727, "energy_above_hull_meV_per_atom": 56, "cohesive_energy_eV_per_atom": 5.16, "band_gap_eV": 0.0, "states_at_fermi_level_per_eV_per_atom": 0.32, "unenhanced_sommerfeld_coefficient_mJ_per_K2_per_mol_of_atoms": 0.75, "density_g_per_cm3": 11.83, "volume_Å3_per_atom": 23.01, "magnetic_order": "none", "formation_energy_with_spin_orbit_eV_per_atom": -0.682, "band_gap_with_spin_orbit_eV": 0.0, "states_at_fermi_level_with_spin_orbit_per_eV_per_atom": 0.37, "dimensions_of_bonding": 3, "is_polar": false, "nearest_neighbours_Å": {"Pt–As": 2.49, "Pt–Sn": 2.66, "Ba–Pt": 3.22}, "neighbours": {"Ba": "11 Pt at 3.22 to 3.67 Å and 2 Sn at 3.73 Å [1 more Sn at 4.34 Å]", "Pt1": "1 As at 2.54 Å, 1 Sn at 2.67 Å, 4 Pt (2 at 2.71 and 2 at 2.72 Å) and 3 Ba (2 at 3.22 and 1 at 3.67 Å) [2 more Pt at 3.57 Å]", "Pt2": "1 As at 2.49 Å, 1 Sn at 2.66 Å, 4 Pt at 2.71 to 2.85 Å and 4 Ba (1 at 3.38, 1 at 3.58 and 2 at 3.61 Å)", "Sn": "6 Pt (4 at 2.66 and 2 at 2.67 Å) and 4 Ba at 3.73 Å [2 more Ba at 4.34 Å]", "As": "6 Pt (4 at 2.49 and 2 at 2.54 Å)"}, "lowest_mixture_of_other_formulas": [{"formula": "Ba2Pt8As", "space_group": "Amm2", "share_of_atoms": 0.44, "formation_energy_eV_per_atom": -0.677, "structure_is_by_analogy": true}, {"formula": "PtSn", "space_group": "P6_3/mmc", "share_of_atoms": 0.2, "formation_energy_eV_per_atom": -0.607, "structure_is_from": "the Materials Project"}, {"formula": "BaPt2", "space_group": "Fd-3m", "share_of_atoms": 0.18, "formation_energy_eV_per_atom": -0.863, "structure_is_from": "the Materials Project"}, {"formula": "BaPtAs", "space_group": "P2_13", "share_of_atoms": 0.18, "formation_energy_eV_per_atom": -1.157, "structure_is_from": "the Materials Project"}], "energy_above_that_mixture_meV_per_atom": 56}, "structure": {"cell": {"a": 12.423, "b": 5.686, "c": 8.467, "beta": 129.7}, "sites": [["Ba", "4i", 0.2497, 0, 0.8057], ["Pt", "4i", 0.2514, 0, 0.3736], ["Pt", "8j", 0.0361, 0.2492, 0.2961], ["Sn", "2a", 0, 0, 0], ["As", "2d", 0, 0.5, 0.5]], "relaxed_in": "r²SCAN", "before_relaxation": {"source": "a calculated one from the Alexandria database", "space_group": "C2/m", "cell": {"a": 12.529, "b": 5.747, "c": 8.55, "beta": 129.86}, "sites": [["Ba", "4i", 0.2513, 0, 0.8054], ["Pt", "4i", 0.2515, 0, 0.3765], ["Pt", "8j", 0.0346, 0.2485, 0.2952], ["Sn", "2a", 0, 0, 0], ["As", "2d", 0, 0.5, 0.5]]}}, "notes_on_the_results": {"notes": ["The formation energy is relative to bcc Ba, fcc Pt, grey Sn and black As (not its usual form).", "No lower state came from starting with parallel spins."]}, "run_times": {"relaxation_and_ground_state": ["The learned potential PET-MAD, first guess at the structure, which DFT may not use (10 atoms): 15 s on 4 vCPUs (AMD EPYC).", "Our DFT code, r²SCAN single point, 2 runs (10 atoms): 11 s (144 k-points, light settings) and 14 s (45 k-points, spin-polarised) on 4 vCPUs (AMD EPYC).", "Our DFT code, r²SCAN single point, 3 runs (10 atoms): from 9 s to 12 s (both of those: 144 k-points, spin-polarised, light settings) on 16 vCPUs, summing to 33 s.", "Our DFT code, r²SCAN relaxation (10 atoms, 180 k-points, 6 steps): 16 s on 16 vCPUs (AMD EPYC).", "Our DFT code, r²SCAN single point with band energies (10 atoms, 200 k-points, bands at 300 k-points): 32 s on 16 vCPUs (AMD EPYC).", "Our DFT code, r²SCAN single point with density of states (10 atoms, 75 k-points, 600-point k-mesh for the density of states): 11 s on 16 vCPUs (AMD EPYC).", "Our DFT code, r²SCAN+SOC single point with density of states (10 atoms, 75 k-points, 600-point k-mesh for the density of states): 46 s on 16 vCPUs (AMD EPYC).", "Together these used 39 vCPU-minutes."]}}